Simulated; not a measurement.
{"series": "Exchange of hydroxide, oxide or water for C₂F₃O₂⁻, and a proton, to give M(IV) with 1 × trifluoroacetate, at a net charge of 0", "what_changes": "the element M", "about": "These values are gathered from the members' own records, and the series may have further members that aren't given here. A pair of members is compared in the methods that have both. The methods disagree on it if two put it in opposite orders, each by more than any stated margin, and it's otherwise too close to tell if one is within that margin. Signs are counted likewise. A percentage is null where the mean size is within the margin. Agreement between methods doesn't show that they're right.", "quantities": [{"quantity": "log₁₀ K of exchange, with 12 outer waters", "methods_and_checks": ["Single points in def2-TZVPD and SMD water, with any CCSD(T) in a local approximation (DLPNO) and near its basis limit, on B3LYP-D4's structures and vibrations of the lowest forms that a learned potential proposed, at 25 °C. Any CCSD(T) has ωB97M-V's outer waters. All methods share their arrangements, which scatter by about 6 kJ/mol a solute, so small differences between members may be chance. We found too few measured constants of this sort to check it. As a rough guide, this is the check of our binding constants. Against 553 binding constants that were measured, or follow from measured constants, ωB97M-V's values with 12 outer waters were 2.5 powers of ten off on average (50% of their mean size), with a mean error of +1.8.", {"for": ["Ti"], "about": "The local approximation can err more for a metal's oxo ions than for other species. On seven such reactions it was within 0.04 eV of canonical CCSD(T) for four, and off by 1.0, 2.2 and 2.3 powers of ten for the rest, the last being for HMnO₄'s pKa with no outer waters, which it puts at −2.0 against the canonical −4.3 (about 50% off)."}], "members": [{"member": "Ti", "note": "[Ti(OH)₄(H₂O)₂] + C₂F₃O₂⁻ + H⁺ ⇌ [TiO(C₂F₃O₂)(OH)(H₂O)₃] + H₂O.", "ωB97M-V": 7.5, "PBE0-D3(BJ)": 6.7, "r²SCAN-D4": 5.1}, {"member": "Zr", "note": "[Zr(OH)₄(H₂O)₂] + C₂F₃O₂⁻ + H⁺ ⇌ [Zr(C₂F₃O₂)(OH)₃(H₂O)₂] + H₂O.", "ωB97M-V": 7.1, "PBE0-D3(BJ)": 6.6, "r²SCAN-D4": 5.3, "CCSD(T)": 7.7}, {"member": "Hf", "note": "[Hf(OH)₄(H₂O)₂] + C₂F₃O₂⁻ + H⁺ ⇌ [Hf(C₂F₃O₂)(OH)₃(H₂O)₃].", "ωB97M-V": 7.1, "PBE0-D3(BJ)": 4.5, "r²SCAN-D4": 5.8}]}, {"quantity": "log₁₀ K of exchange, with no outer waters", "methods_and_checks": ["Single points in def2-TZVPD and SMD water, with any CCSD(T) in a local approximation (DLPNO) and near its basis limit, on B3LYP-D4's structures and vibrations of the lowest forms that a learned potential proposed, at 25 °C. Each species' form was chosen by ωB97M-V, allowing for outer waters, and so needn't be its lowest without them, or in another method. We found too few measured constants of this sort to check it. As a rough guide, this is the check of our binding constants. Against 553 binding constants that were measured, or follow from measured constants, ωB97M-V's values with no outer waters were 9.3 powers of ten off on average (185% of their mean size), with a mean error of +9.3.", {"for": ["Ti"], "about": "The local approximation can err more for a metal's oxo ions than for other species. On seven such reactions it was within 0.04 eV of canonical CCSD(T) for four, and off by 1.0, 2.2 and 2.3 powers of ten for the rest, the last being for HMnO₄'s pKa with no outer waters, which it puts at −2.0 against the canonical −4.3 (about 50% off)."}], "members": [{"member": "Ti", "note": "[Ti(OH)₄(H₂O)₂] + C₂F₃O₂⁻ + H⁺ ⇌ [TiO(C₂F₃O₂)(OH)(H₂O)₃] + H₂O.", "ωB97M-V": 3.4, "PBE0-D3(BJ)": 5.7, "r²SCAN-D4": 3.9, "LC-ωPBE-D3(BJ)": 7.0}, {"member": "Zr", "note": "[Zr(OH)₄(H₂O)₂] + C₂F₃O₂⁻ + H⁺ ⇌ [Zr(C₂F₃O₂)(OH)₃(H₂O)₂] + H₂O.", "ωB97M-V": 5.7, "PBE0-D3(BJ)": 8.6, "r²SCAN-D4": 7.6, "LC-ωPBE-D3(BJ)": 8.5, "CCSD(T)": 8.0}, {"member": "Hf", "note": "[Hf(OH)₄(H₂O)₂] + C₂F₃O₂⁻ + H⁺ ⇌ [Hf(C₂F₃O₂)(OH)₃(H₂O)₂] + H₂O.", "ωB97M-V": 6.3, "PBE0-D3(BJ)": 9.0, "r²SCAN-D4": 7.7, "LC-ωPBE-D3(BJ)": 8.9, "CCSD(T)": 8.2}]}, {"quantity": "the product's shortest bond from the centre to that ligand, in Å", "methods_and_checks": ["B3LYP-D4 in C-PCM water, with no outer waters. Each species' form was chosen by ωB97M-V, allowing for outer waters, and so needn't be its lowest without them, or in another method."], "members": [{"member": "Ti", "note": "In [TiO(C₂F₃O₂)(OH)(H₂O)₃].", "B3LYP-D4": 2.11}, {"member": "Zr", "note": "In [Zr(C₂F₃O₂)(OH)₃(H₂O)₂].", "B3LYP-D4": 2.235}, {"member": "Hf", "note": "In [Hf(C₂F₃O₂)(OH)₃(H₂O)₂].", "B3LYP-D4": 2.232}]}]}